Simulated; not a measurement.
{"formula": "Ni4Rh3Zn", "space_group": "I4/mmm", "property": "electric field gradients and quadrupole couplings", "method": {"name": "r²SCAN", "program": "our DFT code", "known_error": "In our tests on 74 crystals, none a known magnet or with a U, 83 quadrupole couplings lay typically 10% from the measured ones, but small ones can be far off, and in four salts with nearly degenerate d orbitals Fe's Mössbauer splittings were mostly 1.6 to 3 times too large."}, "notes": ["The gradients are for atoms at rest. Vzz is the tensor's principal value of largest size. A coupling is the size of eQVzz/h, for the isotope's tabulated quadrupole moment Q (Stone, IAEA, INDC(NDS)-0833, 2021). A site's number counts its element's sites in the structure's order.", "The gradient at Ni is less sure than the known error says. In our repeats of gradients over 0.3 × 10²¹ V/m² that passed our other checks, our DFT code's and VASP's sizes differed by over a quarter at 17 of 48 sites of Ni and 12 of 44 of Ir, against 4% of all others.", "The gradients are those of the magnetic state, whose order, uneven filling of the orbitals or slight distortion can give a site a gradient or an asymmetry that the structure's symmetry forbids. Where it makes a site's atoms differ, the largest is given. An NQR line leaves out the hyperfine field of that order, which would split it.", "The remaining notes are on the crystal's structure and ground state.", "r²SCAN can give a metal moments that are too large, or that the real one lacks, and can choose the wrong order."], "caution": "Some of these results are doubtful; see the notes after them.", "structure": {"cell": {"a": 3.669, "c": 14.589}, "sites": [["Ni", "8g", 0, 0.5, 0.1261], ["Rh", "2a", 0, 0, 0], ["Rh", "4e", 0, 0, 0.2518], ["Zn", "2b", 0, 0, 0.5]], "relaxed_in": "r²SCAN", "starting_structure": "a calculated one from the Alexandria database"}, "values": {"sites": {"Ni": {"Vzz_1e21_V_per_m2": 2.39, "asymmetry": 0.82, "isotope": "61Ni", "quadrupole_coupling_size_MHz": 9.35, "highest_NQR_line_MHz": 5.17}, "Rh1": {"Vzz_1e21_V_per_m2": -1.13, "asymmetry": 0.0}, "Rh2": {"Vzz_1e21_V_per_m2": -0.27, "asymmetry": 0.0}, "Zn": {"Vzz_1e21_V_per_m2": 3.1, "asymmetry": 0.0, "Vzz_axis": "along c", "isotope": "67Zn", "quadrupole_coupling_size_MHz": 9.14, "highest_NQR_line_MHz": 2.74}}}, "ground_state": {"method": "r²SCAN", "program": "our DFT code", "energy_above_hull_meV_per_atom": 64, "magnetic_order": "ferromagnetic"}, "notes_on_the_results": {"notes": ["At Ni, Rh1 and Rh2, a coarser mesh of k-points may change the gradient by up to a quarter, or by 0.04 × 10²¹ V/m² where it is small.", "Where the asymmetry is near 1, Vzz's sign and axis say little.", "The remaining notes are on the crystal's structure and ground state.", "The ground state leaves out spin–orbit coupling, which is strong on Rh, and can change or remove the moments, and with them the order and any gap."]}, "run_times": {"this_property": ["Our DFT code, r²SCAN single point with electric field gradients, 2 runs (8 atoms, spin-polarised): 52 s (1,728 k-points) and 92 s (4,096 k-points) on 16 vCPUs (Intel Xeon)."]}}